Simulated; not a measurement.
{"material": "amorphous Hf₅₁La₂₄Nb₂₀Zr₅ oxide", "family": "amorphous high-κ oxides", "design": {"base": "Hf", "second": "La", "second_percent": 24, "third": "Zr", "third_percent": 5, "fourth": "Nb", "fourth_percent": 20, "nitrogen": 0}, "nominal_atomic_percent": {"Hf": 17.11, "La": 8.05, "Nb": 6.71, "O": 66.44, "Zr": 1.68}, "method": "The learned potential PET-MAD-S 1.6 cooled 6 melts of about 99 atoms (starting temperature 4100 to 4500 K) at 96 to 270 K/ps, with its pressure corrected to DFT's, to 45% of their starting temperature, and then to 300 K in a few ps. r²SCAN+rVV10 then relaxed each glass's atoms and volume at 0 K. Springs kept the hot anions from pairing. So fast a quench leaves more disorder than a real glass has, and the composition may really crystallise or unmix. VASP then calculated the cells in r²SCAN+rVV10 at one k-point, without spin. A cell counts as relaxed if no force is over 0.15 eV/Å. A learned potential proposes how the ions follow a strain or a field, and directions in which it slides are pinned. That can leave one cell's modulus a fifth too high. The moduli are Voigt's averages, an upper bound. Neighbours are counted within 1.32 times the cation's usual distance to its three nearest anions, and their means are over the cations. The mean bond length averages each kind of bond's median. The formation energy is from the elements' crystals and molecules, whose runs had their own cutoff and k-meshes, with no correction. The electrons' responses are plain r²SCAN's. The spectrum is of independent electrons on a finer mesh, with the empty bands raised by HSE06's shift. Tauc's line is fitted where α is 30,000 to 200,000 per cm, and no gap is given where it ends well below the cells' lowest transitions. The index is at 633 nm, from ε∞ in a finite field, with that spectrum's dispersion.", "check_against_measurements": {"summary": "Against measurements on dense films and bulk glasses of oxides and oxynitrides, this method's mean error, and its root-mean-square error in a change, were: density 1% low and 5% (45 cases); Young's modulus 18% low and 21% (29 cases); index 1% high and 3% (34 cases); dielectric constant κ 3% low and 37% (76 cases); Tauc gap 13% low and 23% (31 cases, and 1 with no value). Over amorphous materials of all sorts, they were 1% high and 2% for 50 bond lengths, and 1% high and 13% for 53 coordination numbers. No formation energy or thermal conductivity was compared.", "properties": {"density": {"bar": "met", "least_change_taken_as_resolved": "12%"}, "Young's modulus": {"bar": "missed, with an error in a change of 21% (23% among films), against a bar of 11% and 64% for predicting no change", "least_change_taken_as_resolved": "26%"}, "refractive index": {"bar": "missed, with an error in a change of 4.1% among films, against a bar of 3.5% and 19% for predicting no change", "least_change_taken_as_resolved": "7%"}, "dielectric constant κ": {"bar": "missed, with an error in a change of 37% (45% among films), against a bar of 15% and 90% for predicting no change", "least_change_taken_as_resolved": "57%"}, "Tauc gap": {"bar": "missed, with an error in a change of 23%, against a bar of 9% and 39% for predicting no change", "least_change_taken_as_resolved": "26%"}, "mean bond length": {"bar": "missed, with an error in a change of 2.7% among films, against a bar of 2% and 22% for predicting no change", "least_change_taken_as_resolved": "4%"}, "mean coordination number": {"bar": "missed, with an error in a change of 13% (15% among films), against a bar of 10% and 69% for predicting no change", "least_change_taken_as_resolved": "17%"}}}, "density_g_per_cm3": {"mean": 7.138, "standard_error": 0.098, "cells": 6}, "youngs_modulus_gpa": {"mean": 91.888, "standard_error": 6.147, "cells": 5}, "refractive_index": {"mean": 2.059, "standard_error": 0.013, "cells": 4}, "static_dielectric_constant": {"mean": 19.653, "standard_error": 0.936, "cells": 4}, "tauc_gap_ev": {"mean": 4.549, "standard_error": 0.073, "cells": 4}, "mean_coordination": {"mean": 6.31, "standard_error": 0.072, "cells": 6}, "mean_bond_length_angstrom": {"mean": 2.187, "standard_error": 0.004, "cells": 6}, "formation_energy_ev_per_atom": {"mean": -3.547, "standard_error": 0.015, "cells": 6}, "reuss_lower_bound_on_youngs_modulus_gpa": 82.0, "neighbours": {"Hf": {"O": {"number": 6.167, "median_distance_angstrom": 2.093}}, "La": {"O": {"number": 7.417, "median_distance_angstrom": 2.514}}, "Nb": {"O": {"number": 5.375, "median_distance_angstrom": 1.936}}, "O": {"Hf": {"number": 1.588, "median_distance_angstrom": 2.093}, "La": {"number": 0.899, "median_distance_angstrom": 2.514}, "Nb": {"number": 0.543, "median_distance_angstrom": 1.936}, "Zr": {"number": 0.157, "median_distance_angstrom": 2.129}}, "Zr": {"O": {"number": 6.2, "median_distance_angstrom": 2.129}}}, "spectrum": {"note": "Near and below the gap it includes the defect states that so fast a quench leaves.", "photon_energy_ev": [3.5, 4.0, 4.5, 5.0, 5.5, 6.0, 6.5, 7.0, 7.5], "epsilon_2": [0.0, 0.0, 0.013, 0.228, 0.785, 1.648, 2.651, 3.798, 4.569]}, "notes_on_the_results": {"remarks": ["1 of the 6 melts showed Bragg peaks at first, and ended amorphous only when cooled again, faster.", "Cell 3 gave no elastic constants. They came out unstable, which this method's noise can cause.", "HSE06's highest filled and lowest empty levels at Γ, which may be a defect's, lie 4.61, 4.70, 4.43, 4.16 eV apart in the cells. It puts the six levels on each side of the gap 1.11 eV further apart, on average, than r²SCAN does.", "Tauc's line is fitted to the cells' mean r²SCAN spectrum of independent electrons, raised by that much, where α is 30,000 to 200,000 cm⁻¹. α first reaches 10,000 cm⁻¹ at 4.85 eV and 100,000 cm⁻¹ at 5.60 eV.", "The cells' own indices are 2.060, 2.026, 2.090, 2.061, and those cells' mean density is 7.086 g/cm³."]}, "run_times": ["melt and quench on the learned potential PET-MAD-S 1.6 (with VASP's single points, to correct its pressure), 6 runs (98 to 102 atoms): 5,123 to 7,052 s each on 4 vCPUs (AMD EPYC).", "r²SCAN+rVV10 relaxation in VASP, 6 runs (98 to 102 atoms): 839 to 1,383 s each on 16 vCPUs (AMD EPYC, Intel Xeon).", "r²SCAN response to a field in VASP, 4 runs (98 to 102 atoms): 1,797 to 4,821 s each on 16 vCPUs (AMD EPYC, Intel Xeon).", "r²SCAN response to a field in VASP (again, by damped steps, as the Born charges had missed their sum rule) (98 atoms): 6,436 s on 16 vCPUs (AMD EPYC).", "r²SCAN+rVV10 force constants in VASP, 4 runs (98 to 102 atoms): 916 to 3,582 s each on 16 vCPUs (AMD EPYC, Intel Xeon).", "r²SCAN+rVV10 elastic constants in VASP, 5 runs (98 to 102 atoms): 1,879 to 3,783 s each on 16 vCPUs (AMD EPYC).", "HSE06 levels in VASP, 4 runs (98 to 102 atoms): 392 to 514 s each on 16 vCPUs (AMD EPYC, Intel Xeon).", "r²SCAN optical spectrum in VASP, 4 runs (98 to 102 atoms): 663 to 1,320 s each on 16 vCPUs (AMD EPYC, Intel Xeon).", "r²SCAN+rVV10 elastic constants in VASP, with no result: 2,139 s on 16 vCPUs (AMD EPYC)."]}